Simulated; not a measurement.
{"formula": "Ge7Si25", "space_group": "P1", "property": "effective masses", "method": {"name": "r²SCAN without spin–orbit coupling or phonons, as the bare bands' conductivity masses, averaged over each edge's carriers at 300 K", "program": "The DFT code and BoltzTraP2 26.3.1", "known_error": "In our tests against HSE06 with spin–orbit coupling, r²SCAN's mean masses were 8% off for the electrons of 12 semiconductors and 13% off for the holes of nine, which were mostly too light."}, "notes": ["A carrier's mass is the harmonic mean over directions.", "The distance to the next band is the least at one k-point, among the states within 0.1 eV of the edge.", "Coordinates of k are in the reciprocal axes of the conventional cell."], "caution": "Some of these results are doubtful; see the notes after them.", "values": {"electron_mass_mₑ": 0.28, "electron_masses_by_direction_mₑ": {"at 14° from [1−10]": 0.25, "at 13° from a": 0.26, "normal to the ab plane": 0.35}, "electron_density_of_states_mass_mₑ": 0.88, "effective_density_of_conduction_states_at_300_K_per_cm3": 2.1e+19, "conduction_bottom_at": "near k = (0, 0, 0.33)", "distance_to_the_next_conduction_band_eV": 0.04, "hole_mass_mₑ": 0.3, "hole_masses_by_direction_mₑ": {"at 8° from [11−1]": 0.29, "at 25° from the normal to the bc plane": 0.3, "at 7° from [011]": 0.31}, "hole_density_of_states_mass_mₑ": 0.93, "effective_density_of_valence_states_at_300_K_per_cm3": 2.3e+19, "valence_top_at": "Γ", "distance_to_the_next_valence_band_eV": 0.0}, "structure": {"cell": {"a": 7.762, "b": 8.678, "c": 11.641, "alpha": 72.64, "beta": 89.99, "gamma": 63.43}, "sites": [["Ge", "1a", 0, 0, 0], ["Ge", "1a", 0.0593, 0.3836, 0.7464], ["Ge", "1a", 0.2248, 0.0622, 0.8714], ["Ge", "1a", 0.2858, 0.4427, 0.6184], ["Ge", "1a", 0.4082, 0.192, 0.1218], ["Ge", "1a", 0.4717, 0.5658, 0.8714], ["Ge", "1a", 0.6603, 0.6899, 0.1243], ["Si", "1a", 0.0321, 0.9415, 0.6216], ["Si", "1a", 0.0967, 0.3131, 0.3735], ["Si", "1a", 0.125, 0.759, 0.4949], ["Si", "1a", 0.1604, 0.6853, 0.1262], ["Si", "1a", 0.1873, 0.1282, 0.248], ["Si", "1a", 0.2481, 0.5073, 0.9973], ["Si", "1a", 0.3151, 0.8792, 0.7421], ["Si", "1a", 0.3443, 0.8178, 0.3715], ["Si", "1a", 0.3796, 0.2497, 0.4948], ["Si", "1a", 0.4379, 0.627, 0.2498], ["Si", "1a", 0.5059, 0.0036, 0.9955], ["Si", "1a", 0.5351, 0.9399, 0.6202], ["Si", "1a", 0.5686, 0.3757, 0.7459], ["Si", "1a", 0.5973, 0.315, 0.3726], ["Si", "1a", 0.6262, 0.7543, 0.4951], ["Si", "1a", 0.6923, 0.1286, 0.2484], ["Si", "1a", 0.7194, 0.066, 0.8695], ["Si", "1a", 0.7557, 0.5013, 0.9983], ["Si", "1a", 0.7794, 0.4431, 0.6192], ["Si", "1a", 0.8137, 0.8787, 0.7462], ["Si", "1a", 0.8465, 0.8165, 0.3722], ["Si", "1a", 0.877, 0.2529, 0.4975], ["Si", "1a", 0.9078, 0.1923, 0.1239], ["Si", "1a", 0.9444, 0.6247, 0.2514], ["Si", "1a", 0.9684, 0.5701, 0.8739]], "relaxed_in": "r²SCAN", "starting_structure": "a calculated one from the Open Quantum Materials Database"}, "ground_state": {"method": "r²SCAN", "program": "dft", "energy_above_hull_meV_per_atom": 6, "magnetic_order": "none"}, "notes_on_the_results": {"notes": ["A check of the slopes at some points suggests that the interpolation makes the electrons about 9% too light.", "The remaining notes are on the crystal's structure and ground state.", "At its size, the gap in r²SCAN is typically 20 to 40% too narrow, by our tests, and can be under half the real one."]}, "run_times": {"this_property": ["r²SCAN single point with band energies, 7 runs (32 atoms, 48 k-points): from 24 s (bands at 1 k-point) to 2.1 min (bands at 320 k-points) on 16 vCPUs (AMD EPYC), summing to 9.6 min.", "BoltzTraP2, band interpolation and Boltzmann transport (32 atoms, 7 bands, 714 irreducible k-points): 25 s on 4 vCPUs (AMD EPYC).", "Together these used 2.6 vCPU-hours."]}}